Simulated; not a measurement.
{"formula": "YCo2Ga5", "space_group": "Immm", "property": "electric field gradients and quadrupole couplings", "method": {"name": "r²SCAN", "program": "dft", "known_error": "In our tests on 74 crystals, 83 quadrupole couplings of various elements lay typically 10% from the measured ones, and within 25% four times in five, though small ones can be far off."}, "notes": ["The gradients are for atoms at rest. Vzz is the tensor's principal value of largest size. A coupling is the size of eQVzz/h, for the isotope's tabulated quadrupole moment Q (Stone, IAEA, INDC(NDS)-0833, 2021). A site's number counts its element's sites in the structure's order.", "The remaining notes are on the crystal's structure and ground state.", "r²SCAN puts the magnetic metals Cr, Fe and Co too low in energy beside many of their compounds, so one that has been made can seem unstable, most of all where that element is among its competing phases."], "caution": "Some of these results are doubtful; see the notes after them.", "structure": {"cell": {"a": 3.884, "b": 6.825, "c": 9.639}, "sites": [["Y", "2a", 0, 0, 0], ["Co", "4j", 0.5, 0, 0.265], ["Ga", "2d", 0.5, 0, 0.5], ["Ga", "8l", 0, 0.1956, 0.3437]], "relaxed_in": "r²SCAN", "starting_structure": "a calculated one from the Alexandria database"}, "values": {"sites": {"Y": {"Vzz_1e21_V_per_m2": 7.29, "asymmetry": 0.17}, "Co": {"Vzz_1e21_V_per_m2": 1.17, "asymmetry": 0.11, "isotope": "59Co", "quadrupole_coupling_size_MHz": 11.8, "highest_NQR_line_MHz": 2.53}, "Ga1": {"Vzz_1e21_V_per_m2": -15.4, "asymmetry": 0.17, "Vzz_axis": "along c (towards a neighbouring Co)", "isotope": "69Ga", "quadrupole_coupling_size_MHz": 63.7, "highest_NQR_line_MHz": 32.0}, "Ga2": {"Vzz_1e21_V_per_m2": 6.28, "asymmetry": 0.66, "Vzz_axis": "along c", "isotope": "69Ga", "quadrupole_coupling_size_MHz": 26.0, "highest_NQR_line_MHz": 13.9}}}, "ground_state": {"method": "r²SCAN", "program": "dft", "energy_above_hull_meV_per_atom": 70, "magnetic_order": "none"}, "notes_on_the_results": {"notes": ["By Löwdin's projections, Ga1's p orbital along the axis of Vzz holds 0.86 electrons, and the two across it 0.66 each on average; Ga2's p orbital along the axis of Vzz holds 0.70 electrons, and the two across it 0.78 each on average. These counts move charge from anions to cations, so they compare only between sites with like neighbours, and to about 0.03 electron. In our tests an imbalance of under 0.2 electron followed the gradient poorly.", "At Y and Co, a coarser mesh of k-points may change the gradient by up to a quarter, or by 0.04 × 10²¹ V/m² where it is small."]}, "run_times": {"this_property": ["r²SCAN single point with electric field gradients, 2 runs (8 atoms): 15 s (1,536 k-points) and 28 s (3,600 k-points) on 16 vCPUs (AMD EPYC).", "r²SCAN single point (8 atoms, 720 k-points): 36 s on 4 vCPUs (AMD EPYC).", "Together these used 14 vCPU-minutes."]}}